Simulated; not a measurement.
{"formula": "SrTiO3", "space_group": "P4mm", "property": "Seebeck coefficient against doping and temperature", "of": {"carriers": "electrons"}, "method": {"name": "Boltzmann equation at a constant relaxation time, on HSE06's bands with spin–orbit coupling, as our own script fitted them to its levels and r²SCAN's", "program": "The DFT code and BoltzTraP2 26.3.1"}, "notes": ["BoltzTraP2 interpolated the bands from 271 k-points that symmetry leaves distinct, and misses further points near the edges by about 1 meV.", "Each mass is that of one parabolic band with as many electrons and the same conductivity or Seebeck coefficient.", "The values without an axis are for grains of all orientations side by side.", "While one sign of carrier conducts, the coefficient depends on how the relaxation time changes with energy, and not on its length. The second set of values has scattering in proportion to the density of states, which in doped crystals missed measurements by more, nearly always falling short, and sometimes had the wrong sign.", "Doping only moves the Fermi level in the static crystal's bands, which is crude at 10²¹ per cm³. Phonon drag and polarons are left out, and whether the crystal can be so doped or so heated isn't calculated.", "The remaining notes are on the crystal's structure and ground state.", "The gap in r²SCAN is typically 20 to 30% too narrow, by our tests."], "caution": "Some of these results are doubtful; see the notes after them.", "values": {"net_doping_per_cm3": [1e+18, 1e+19, 1e+20, 1e+21], "seebeck_coefficient_microvolt_per_K": {"300 K": [-508, -314, -154, -74], "600 K": [-654, -457, -273, -129], "900 K": [-732, -534, -341, -168]}, "seebeck_coefficient_with_scattering_by_density_of_states_microvolt_per_K": {"300 K": [-434, -240, -72, -36], "600 K": [-542, -345, -162, -70], "900 K": [-622, -425, -236, -107]}, "seebeck_coefficient_by_axis_microvolt_per_K": {"a": {"300 K": [-503, -309, -144, -67], "600 K": [-638, -441, -257, -119], "900 K": [-716, -518, -326, -158]}, "c": {"300 K": [-608, -418, -274, -98], "600 K": [-763, -564, -365, -161], "900 K": [-799, -601, -401, -198]}}, "conductivity_over_relaxation_time_1e18_per_ohm_m_s": {"300 K": [0.043, 0.43, 4.0, 36], "600 K": [0.039, 0.39, 3.8, 35], "900 K": [0.036, 0.36, 3.6, 34]}, "conductivity_over_relaxation_time_by_axis_1e18_per_ohm_m_s": {"a": {"300 K": [0.062, 0.62, 5.6, 42], "600 K": [0.051, 0.5, 4.8, 40], "900 K": [0.044, 0.44, 4.3, 38]}, "c": {"300 K": [0.0062, 0.064, 0.88, 24], "600 K": [0.015, 0.15, 1.7, 25], "900 K": [0.021, 0.21, 2.2, 26]}}, "fermi_level_above_the_conduction_band_bottom_eV": {"300 K": [-0.08, -0.02, 0.06, 0.21], "600 K": [-0.24, -0.12, 0.01, 0.19], "900 K": [-0.43, -0.25, -0.06, 0.16]}, "conductivity_mass_in_electron_masses": {"300 K": [0.65, 0.65, 0.7, 0.79], "600 K": [0.73, 0.73, 0.75, 0.81], "900 K": [0.78, 0.78, 0.79, 0.83]}, "seebeck_mass_in_electron_masses": {"300 K": [1.1, 1.1, 1.4, 2.6], "600 K": [1.7, 1.8, 1.9, 2.5], "900 K": [2.1, 2.1, 2.2, 2.4]}, "highest_power_factor_over_relaxation_time_1e10_W_per_m_K2_s": {"300 K": 20, "600 K": 58, "900 K": 97}, "doping_at_that_power_factor_per_cm3": {"300 K": 9e+20, "600 K": 1e+21, "900 K": 1e+21}, "seebeck_coefficient_at_that_power_factor_microvolt_per_K": {"300 K": -78, "600 K": -129, "900 K": -168}, "with_a_coefficient_of_at_least_100_microvolt_per_K": {"highest_power_factor_over_relaxation_time_1e10_W_per_m_K2_s": {"300 K": 18}, "doping_at_that_power_factor_per_cm3": {"300 K": 5e+20}, "seebeck_coefficient_at_that_power_factor_microvolt_per_K": {"300 K": -100}}, "gap_of_these_bands_eV": 3.35}, "structure": {"cell": {"a": 3.904, "c": 3.922}, "sites": [["Sr", "1a", 0, 0, 0], ["Ti", "1b", 0.5, 0.5, 0.4965], ["O", "1b", 0.5, 0.5, 0.0161], ["O", "2c", 0.5, 0, 0.516]], "relaxed_in": "r²SCAN", "starting_structure": "a calculated one from the Open Quantum Materials Database"}, "ground_state": {"method": "r²SCAN", "program": "dft", "energy_above_hull_meV_per_atom": 0, "magnetic_order": "none"}, "notes_on_the_results": {"notes": ["The bands are r²SCAN's, corrected by a fit to HSE06's own levels at 66 k-points. Near the edges the fit misses a point that is left out of it by about 1 meV, on average.", "The bands have a gap of 3.35 eV, against a gap of 2.27 eV in r²SCAN with spin–orbit coupling.", "Within 0.3 eV of their bottom, the conduction bands have minima at Γ (one valley), at Γ (one valley, 0.10 eV higher) and at Γ (one valley, 0.12 eV higher).", "The highest power factor is sought among the dopings of 10¹⁷ to 10²¹ per cm³ that give the coefficient the carriers' own sign, and leave the Fermi level within 0.5 eV of the gap. At 600 and 900 K it is still rising at one of those limits. At 300 K its coefficient is under 100 μV/K in size, so the carriers' own conduction of heat would leave a poor thermoelectric."], "on_the_method": {"known_error": "In our only tests with gaps over 1 eV in r²SCAN, on three oxides and TiCoSb, whose gaps reach 2.2 eV, it fell short of all 14 measured coefficients, typically by a third."}}, "run_times": {"this_property": ["r²SCAN+SOC single point with band energies, 4 runs (5 atoms, 128 k-points): from 7 s (bands at 2 k-points) to 16 s (bands at 70 k-points) on 4 vCPUs (AMD EPYC), summing to 48 s.", "r²SCAN+SOC single point with band energies (5 atoms, 128 k-points, bands at 183 k-points): 10 s on 16 vCPUs (AMD EPYC).", "Gaussian-process model of a hybrid's correction to the bands, 3 runs: 2 to 3 s each on 4 vCPUs (AMD EPYC), summing to 8 s.", "HSE06+SOC single point with band energies, 2 runs (5 atoms, 5×5×5 k-mesh, light settings): 33 s (bands at 28 k-points) and 42 s (bands at 20 k-points) on 16 vCPUs (AMD EPYC).", "BoltzTraP2, band interpolation and Boltzmann transport (5 atoms, 12 bands, 271 irreducible k-points): 14 s on 4 vCPUs (AMD EPYC).", "BoltzTraP2, band interpolation and search for valleys (5 atoms, 12 bands, 271 irreducible k-points): 8 s on 4 vCPUs (AMD EPYC).", "Together these used 28 vCPU-minutes."]}}